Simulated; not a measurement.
{"material": "amorphous SiO₂/largely crystalline HfO₂ with an oxide layer of 50% Ag and 50% Y, at 10.9×10¹⁴ cations/cm²", "family": "thinner and thicker dipole layers between amorphous silica and largely crystalline hafnia", "design": {"dopant": "Ag", "codopant": "Y", "share": 50, "cations": 12}, "added_cations_1e14_per_cm2": {"Ag": 5.44, "Y": 5.44}, "method": "Learned potentials made this structure. NEP89 quenched the two films, and PET-MAD relaxed them, and then, with every mass set to 25 u, melted the middle of the stack at 5000 K, held it at 3200 K for 4.5 ps, cooled it to 1400 K in 9 ps and then to 100 K, and relaxed it. r²SCAN at 500 eV (PAW, Γ point, dipole correction) then relaxed it for up to 12 steps, towards 0.12 eV/Å. Atoms tagged 0 stayed where the potentials put them, and those tagged 2 moved as one body. The undoped stacks' and crystalline oxides' values were calculated beforehand in the DFT code, with the same PAW files. A threshold shift is the vacuum step of a blank, which is the same stack with a layer of HfO₂, less this stack's. The blank's layer has as many cations as this one. What HSE06 adds to the blank is taken from a blank with eight. No cell was tested for whether bonds still join the silica to the hafnia.", "check_against_measurements": "At this dose the method failed its check. With La, Al and Y, mean shifts from the blank were 0.37 V off, where predicting no shift gives 0.29, though the three came out in the measured order. From the stack with no layer, which wasn't the check's zero, they were 0.20 V off. The measured values were interpolated or scaled from other doses, and the other elements and quantities are unchecked at this one. No measured shift was compared for Ag. Measured with Y alone, in other stacks: −0.14 V for 0.1 nm of its oxide, and −0.22 V for 0.7 nm (Zheng et al., IEEE Transactions on Electron Devices, 2022).", "limits": "There is no silicon channel, gate metal or fixed charge, and the layer was put at the interface by hand. The potentials have no explicit long-range electrostatics. PET-MAD's energies favour large dipoles more than r²SCAN's do, so it probably exaggerates differences between layers. The slab's free faces can set its gap. The melt's height is fixed by an assumed volume for each oxide, which the added thickness mostly repeats.", "note": "This is one small glass. Its step scatters from glass to glass by 0.6 to 1.2 V, depending on the layer, so only the mean of many is a prediction. A state's shares are as the DFT code divides it among the atoms, and another division would give other shares.", "zero_of_the_shifts": "The blank only adds HfO₂ to HfO₂, which should shift nothing, yet its vacuum step lies 0.41 ± 0.05 V from that of the stack with no layer, for an unknown cause. So the zero of these shifts is unsure by about that much, and those from the blank were mostly more negative than the measured ones.", "threshold_shift_of_all_cells_V": {"mean": -1.019, "standard_error": 0.088, "cells": 117, "mean_from_the_stack_with_no_layer": -0.579}, "r2SCAN": {"vacuum_step_hafnia_less_silica_eV": -1.248, "slab_gap_eV": 2.661, "highest_filled_state_shares": {"O": 0.4, "Si": 0.01, "Hf": 0.0, "Ag": 0.58, "Y": 0.01}, "lowest_empty_state_shares": {"O": 0.46, "Si": 0.02, "Hf": 0.05, "Ag": 0.42, "Y": 0.05}, "threshold_shift_V": 0.105, "largest_force_left_eV_per_angstrom": 0.254, "dopants": {"Ag": {"effective_coordination_number": 3.29, "oxygen_bond_angstrom": 2.33, "share_of_its_oxygens_on_Si": 0.4, "share_of_its_oxygens_on_Hf": 0.6}, "Y": {"effective_coordination_number": 5.09, "oxygen_bond_angstrom": 2.267, "share_of_its_oxygens_on_Si": 0.46, "share_of_its_oxygens_on_Hf": 0.54}}, "Si_O_Si_bridges": 41, "oxygens_on_one_Si": 14, "O_O_bonds": 0}, "structure_from_the_learned_potentials": {"cell_angstrom": [10.5, 10.5, 30.0], "elements": "O O O O O O Si O Si Si Si O O O O O Si Si Si O O O O O O Si Si Si O O O Si O O O O Si O O O O Si O O O O Si Si O O Si Si O O Si O O O O O Si Si Si Si O O O Si O O O Si O O Hf O O Hf O Hf O O O Hf O Hf O O O O Hf O Hf Hf Hf Hf O O O O O O Hf O O O Hf O Hf O O O O Hf O O Hf Hf O O O Hf O O Hf O Hf O O O Hf Hf O O O Hf Hf O O O O Hf O O O Ag O O Y O Ag Y O Ag Ag Y O Y Y O O Y Ag Ag O O O O", "tags": "101110011011010001010010011000100001011110010000100011110011111001010101211122122221221112212111211211222111121122221212211221122111221221112221111111111111111111111111", "positions_angstrom": [[7.75, 2.394, 9.974], [5.072, 6.774, 6.409], [4.148, 6.118, 10.596], [8.588, 6.09, 12.341], [0.342, 2.084, 17.263], [7.881, 7.636, 6.072], [1.552, 8.604, 6.414], [7.259, 8.977, 12.768], [4.304, 4.835, 9.634], [4.148, 9.952, 6.247], [2.583, 8.942, 16.298], [5.879, 8.97, 10.52], [2.979, 3.093, 6.316], [8.002, 1.37, 13.968], [3.766, 5.393, 8.139], [9.77, 1.144, 8.504], [4.413, 2.364, 6.548], [5.79, 9.068, 12.147], [8.202, 1.289, 8.907], [5.885, 4.323, 9.877], [1.189, 4.68, 7.898], [5.832, 3.13, 6.24], [3.002, 2.246, 12.563], [2.469, 7.542, 7.279], [9.342, 5.638, 5.351], [1.197, 8.113, 10.407], [3.767, 2.226, 11.142], [9.357, 4.074, 5.797], [6.7, 7.83, 8.263], [0.802, 9.751, 7.278], [1.295, 6.804, 9.438], [0.252, 5.694, 8.759], [4.373, 0.968, 5.699], [9.897, 6.681, 7.758], [2.63, 5.498, 5.816], [8.229, 7.703, 10.221], [3.447, 0.871, 8.701], [7.826, 3.997, 14.741], [0.85, 9.601, 9.765], [5.666, 2.507, 14.491], [8.979, 8.425, 17.027], [7.42, 2.819, 6.52], [1.883, 1.278, 8.518], [7.201, 3.471, 12.318], [0.444, 3.66, 5.709], [4.423, 2.023, 8.136], [1.805, 4.212, 6.441], [0.62, 0.262, 8.517], [4.939, 10.27, 12.765], [3.784, 10.035, 7.839], [9.432, 7.019, 6.218], [6.34, 7.835, 6.686], [2.558, 8.062, 11.344], [9.748, 5.434, 10.03], [7.166, 8.728, 9.561], [3.404, 3.594, 10.239], [8.34, 2.939, 5.111], [7.462, 1.465, 7.453], [4.965, 7.681, 12.596], [3.527, 0.841, 10.304], [6.575, 3.155, 10.842], [9.214, 6.702, 11.004], [3.674, 6.966, 11.87], [3.541, 6.37, 6.864], [8.438, 3.956, 7.195], [7.786, 10.229, 9.306], [2.795, 9.296, 5.542], [7.201, 2.761, 13.843], [5.598, 9.187, 6.122], [9.696, 7.937, 14.539], [0.24, 7.899, 5.675], [10.086, 7.671, 16.088], [7.798, 3.21, 22.87], [6.099, 10.067, 15.585], [2.533, 6.522, 20.758], [3.675, 8.283, 21.002], [7.798, 10.211, 22.871], [3.96, 1.456, 23.368], [3.742, 3.094, 19.028], [1.294, 6.705, 24.463], [7.842, 1.458, 24.828], [10.326, 6.707, 23.069], [10.325, 3.207, 23.071], [7.643, 3.286, 20.621], [2.589, 4.956, 24.839], [1.294, 3.205, 24.463], [5.353, 5.473, 16.968], [0.789, 10.354, 18.886], [9.094, 1.458, 21.107], [7.841, 4.958, 24.826], [6.549, 3.205, 24.457], [0.779, 7.11, 19.898], [9.212, 4.956, 23.355], [5.054, 1.49, 19.706], [4.554, 8.525, 19.183], [7.645, 10.436, 20.803], [0.148, 1.456, 24.883], [8.984, 5.04, 21.239], [1.235, 4.803, 20.961], [5.402, 1.455, 24.889], [7.077, 6.76, 15.155], [3.235, 6.045, 13.144], [1.295, 10.205, 24.464], [0.148, 4.957, 24.885], [2.548, 6.709, 22.882], [6.586, 2.542, 18.851], [8.701, 5.748, 14.267], [6.515, 4.902, 20.526], [3.573, 4.876, 17.697], [10.324, 10.205, 23.072], [9.736, 6.057, 16.303], [3.764, 0.275, 18.708], [5.072, 10.206, 23.076], [6.548, 6.705, 24.457], [2.589, 1.459, 24.84], [5.401, 8.455, 24.888], [2.625, 3.283, 20.808], [9.212, 1.456, 23.356], [2.866, 2.969, 16.604], [2.547, 3.21, 22.88], [7.799, 6.71, 22.87], [7.548, 6.549, 20.698], [8.582, 0.049, 18.974], [2.589, 8.458, 24.837], [3.961, 8.455, 23.366], [1.34, 4.83, 18.177], [10.031, 1.559, 19.044], [5.402, 4.956, 24.888], [7.841, 8.457, 24.825], [8.771, 6.438, 19.059], [2.294, 1.473, 17.821], [10.391, 5.174, 19.548], [0.147, 8.454, 24.885], [5.073, 3.206, 23.076], [3.775, 1.633, 21.272], [6.549, 10.204, 24.458], [9.212, 8.456, 23.355], [3.592, 6.431, 19.056], [6.51, 1.62, 21.178], [6.303, 7.469, 19.188], [5.073, 6.705, 23.074], [3.96, 4.955, 23.367], [2.547, 10.212, 22.881], [3.745, 4.938, 21.296], [5.377, 2.181, 11.265], [1.336, 3.495, 13.054], [9.209, 3.457, 19.203], [1.075, 8.223, 16.545], [4.525, 6.777, 14.956], [0.043, 4.73, 14.169], [1.134, 6.897, 13.575], [4.429, 0.506, 14.612], [10.488, 7.666, 11.434], [3.868, 3.907, 14.156], [1.792, 10.192, 20.826], [9.939, 8.646, 19.07], [5.9, 10.016, 19.833], [0.91, 4.156, 16.142], [7.967, 9.752, 14.51], [3.259, 8.574, 14.869], [1.332, 2.177, 19.739], [7.287, 6.545, 17.31], [6.247, 2.985, 16.736], [6.967, 0.206, 17.41], [3.676, 8.397, 17.374], [8.617, 8.54, 21.026], [2.862, 5.526, 15.924], [2.518, 0.086, 16.275]]}, "structure_after_r2SCAN": {"cell_angstrom": [10.5, 10.5, 30.0], "elements": "O O O O O O Si O Si Si Si O O O O O Si Si Si O O O O O O Si Si Si O O O Si O O O O Si O O O O Si O O O O Si Si O O Si Si O O Si O O O O O Si Si Si Si O O O Si O O O Si O O Hf O O Hf O Hf O O O Hf O Hf O O O O Hf O Hf Hf Hf Hf O O O O O O Hf O O O Hf O Hf O O O O Hf O O Hf Hf O O O Hf O O Hf O Hf O O O Hf Hf O O O Hf Hf O O O O Hf O O O Ag O O Y O Ag Y O Ag Ag Y O Y Y O O Y Ag Ag O O O O", "tags": "101110011011010001010010011000100001011110010000100011110011111001010101211122122221221112212111211211222111121122221212211221122111221221112221111111111111111111111111", "positions_angstrom": [[7.777, 2.434, 9.938], [5.072, 6.774, 6.409], [4.234, 6.175, 10.584], [8.518, 6.284, 12.284], [0.186, 3.324, 16.888], [7.881, 7.636, 6.072], [1.552, 8.604, 6.414], [7.294, 9.339, 12.444], [4.328, 4.889, 9.613], [4.148, 9.952, 6.247], [2.424, 9.907, 15.947], [5.793, 9.066, 10.326], [2.979, 3.093, 6.316], [8.018, 1.796, 13.872], [3.766, 5.393, 8.139], [9.77, 1.144, 8.504], [4.413, 2.364, 6.548], [5.788, 9.321, 11.934], [8.202, 1.289, 8.907], [5.905, 4.377, 9.73], [1.189, 4.68, 7.898], [5.832, 3.13, 6.24], [3.118, 2.376, 12.602], [2.469, 7.542, 7.279], [9.342, 5.638, 5.351], [1.217, 8.133, 10.335], [3.812, 2.31, 11.135], [9.357, 4.074, 5.797], [6.7, 7.83, 8.263], [0.802, 9.751, 7.278], [1.314, 6.802, 9.402], [0.252, 5.694, 8.759], [4.373, 0.968, 5.699], [9.897, 6.681, 7.758], [2.63, 5.498, 5.816], [8.256, 7.778, 10.149], [3.447, 0.871, 8.701], [7.811, 4.465, 14.559], [0.844, 9.621, 9.742], [5.699, 2.937, 14.351], [8.911, 9.481, 16.488], [7.42, 2.819, 6.52], [1.883, 1.278, 8.518], [7.212, 3.756, 12.147], [0.444, 3.66, 5.709], [4.423, 2.023, 8.136], [1.805, 4.212, 6.441], [0.62, 0.262, 8.517], [4.93, 10.512, 12.531], [3.784, 10.035, 7.839], [9.432, 7.019, 6.218], [6.34, 7.835, 6.686], [2.609, 8.162, 11.204], [9.742, 5.467, 10.03], [7.162, 8.768, 9.513], [3.422, 3.674, 10.25], [8.34, 2.939, 5.111], [7.462, 1.465, 7.453], [4.992, 7.94, 12.461], [3.531, 0.924, 10.308], [6.606, 3.268, 10.732], [9.218, 6.779, 10.946], [3.738, 7.114, 11.778], [3.541, 6.37, 6.864], [8.438, 3.956, 7.195], [7.802, 10.251, 9.294], [2.795, 9.296, 5.542], [7.229, 3.178, 13.7], [5.598, 9.187, 6.122], [9.843, 8.663, 14.196], [0.24, 7.899, 5.675], [10.086, 8.545, 15.777], [7.608, 4.698, 22.472], [6.028, 10.241, 15.336], [2.325, 7.988, 20.427], [3.493, 9.776, 20.673], [7.608, 11.699, 22.473], [3.77, 2.944, 22.97], [3.825, 4.658, 18.838], [1.104, 8.193, 24.065], [7.652, 2.946, 24.43], [10.136, 8.195, 22.671], [10.136, 4.695, 22.673], [7.487, 4.721, 20.217], [2.399, 6.444, 24.441], [1.105, 4.693, 24.065], [5.263, 6.869, 16.732], [0.641, 11.635, 18.404], [8.92, 2.913, 20.701], [7.652, 6.445, 24.428], [6.359, 4.692, 24.06], [0.617, 8.517, 19.448], [9.022, 6.444, 22.957], [4.89, 2.94, 19.349], [4.399, 9.984, 18.873], [7.503, 11.884, 20.398], [-0.042, 2.943, 24.486], [8.811, 6.487, 20.846], [0.996, 6.269, 20.73], [5.212, 2.942, 24.491], [7.28, 7.448, 14.9], [3.267, 6.344, 13.128], [1.105, 11.692, 24.066], [-0.042, 6.444, 24.487], [2.358, 8.197, 22.484], [6.519, 3.892, 18.492], [8.721, 6.19, 14.2], [6.369, 6.338, 20.076], [3.568, 6.328, 17.664], [10.134, 11.693, 22.674], [9.832, 6.979, 16.2], [3.609, 1.618, 18.361], [4.883, 11.693, 22.678], [6.359, 8.192, 24.059], [2.399, 2.947, 24.442], [5.212, 9.942, 24.49], [2.408, 4.74, 20.364], [9.022, 2.944, 22.958], [2.806, 3.934, 16.359], [2.357, 4.698, 22.482], [7.609, 8.197, 22.472], [7.376, 7.998, 20.333], [8.474, 1.403, 18.573], [2.4, 9.946, 24.439], [3.771, 9.943, 22.968], [1.463, 6.018, 18.193], [9.902, 2.957, 18.697], [5.212, 6.443, 24.49], [7.651, 9.945, 24.427], [8.608, 7.87, 18.704], [2.038, 2.358, 17.283], [10.252, 6.59, 19.232], [-0.042, 9.942, 24.487], [4.883, 4.693, 22.678], [3.577, 3.099, 20.879], [6.359, 11.692, 24.06], [9.022, 9.943, 22.957], [3.505, 7.958, 18.801], [6.334, 3.072, 20.816], [6.157, 8.938, 18.898], [4.883, 8.192, 22.676], [3.77, 6.443, 22.969], [2.357, 11.699, 22.483], [3.523, 6.421, 20.91], [5.428, 2.292, 11.207], [1.457, 3.851, 13.101], [9.12, 4.863, 18.823], [0.985, 9.204, 16.332], [4.478, 7.65, 14.754], [0.122, 5.324, 14.078], [1.25, 7.494, 13.513], [4.371, 0.991, 14.235], [10.518, 7.701, 11.362], [3.869, 4.417, 14.379], [1.64, 11.624, 20.411], [9.73, 9.986, 18.615], [5.782, 11.473, 19.425], [1.008, 5.266, 16.056], [7.96, 10.141, 14.236], [3.111, 9.404, 14.568], [1.222, 3.432, 19.37], [7.122, 7.959, 17.004], [6.214, 3.7, 16.423], [6.76, 0.972, 17.012], [3.552, 9.729, 17.076], [8.468, 9.992, 20.646], [2.788, 6.695, 15.847], [2.285, 1.041, 15.742]]}, "run_times": ["melt and quench of 2 cells with the learned potential PET-MAD, 64 runs (168 atoms): 2,908 to 5,626 s each on 4 vCPUs (AMD EPYC, Intel Xeon).", "r²SCAN relaxation, 120 runs (168 atoms): 112 to 866 s each on 16 vCPUs (AMD EPYC, Intel Xeon).", "HSE06 single point, 4 runs (168 atoms): 666 to 1,757 s each on 16 vCPUs (AMD EPYC, Intel Xeon)."]}